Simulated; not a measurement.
{"material": "amorphous SiO₂/largely crystalline HfO₂ with an oxide layer of Ti, at 10.9×10¹⁴ cations/cm²", "family": "thinner and thicker dipole layers between amorphous silica and largely crystalline hafnia", "design": {"dopant": "Ti", "codopant": null, "share": 50, "cations": 12}, "added_cations_1e14_per_cm2": {"Ti": 10.88}, "method": "Learned potentials made this structure. NEP89 quenched the two films, and PET-MAD relaxed them, and then, with every mass set to 25 u, melted the middle of the stack at 5000 K, held it at 3200 K for 4.5 ps, cooled it to 1400 K in 9 ps and then to 100 K, and relaxed it. r²SCAN at 500 eV (PAW, Γ point, dipole correction) then relaxed it for up to 12 steps, towards 0.12 eV/Å. Atoms tagged 0 stayed where the potentials put them, and those tagged 2 moved as one body. The undoped stacks' and crystalline oxides' values were calculated beforehand in the DFT code, with the same PAW files. A threshold shift is the vacuum step of a blank, which is the same stack with a layer of HfO₂, less this stack's. The blank's layer has as many cations as this one. What HSE06 adds to the blank is taken from a blank with eight. No cell was tested for whether bonds still join the silica to the hafnia.", "check_against_measurements": "At this dose the method failed its check. With La, Al and Y, mean shifts from the blank were 0.37 V off, where predicting no shift gives 0.29, though the three came out in the measured order. From the stack with no layer, which wasn't the check's zero, they were 0.20 V off. The measured values were interpolated or scaled from other doses, and the other elements and quantities are unchecked at this one. Measured with Ti alone, in other stacks: about +0.25 V for 1 nm of its oxide (Maeng et al., Applied Physics Letters 96, 082905, 2010).", "limits": "There is no silicon channel, gate metal or fixed charge, and the layer was put at the interface by hand. The potentials have no explicit long-range electrostatics. PET-MAD's energies favour large dipoles more than r²SCAN's do, so it probably exaggerates differences between layers. The slab's free faces can set its gap. The melt's height is fixed by an assumed volume for each oxide, which the added thickness mostly repeats.", "note": "This is one small glass. Its step scatters from glass to glass by 0.6 to 1.2 V, depending on the layer, so only the mean of many is a prediction. A state's shares are as the DFT code divides it among the atoms, and another division would give other shares.", "zero_of_the_shifts": "The blank only adds HfO₂ to HfO₂, which should shift nothing, yet its vacuum step lies 0.41 ± 0.05 V from that of the stack with no layer, for an unknown cause. So the zero of these shifts is unsure by about that much, and those from the blank were mostly more negative than the measured ones. This layer's mean shift is negative from the blank and positive from the stack with no layer, so the calculation doesn't show which way it moves a threshold.", "threshold_shift_of_all_cells_V": {"mean": -0.198, "standard_error": 0.073, "cells": 126, "mean_from_the_stack_with_no_layer": 0.211}, "r2SCAN": {"vacuum_step_hafnia_less_silica_eV": -1.528, "slab_gap_eV": 2.935, "highest_filled_state_shares": {"O": 0.93, "Si": 0.0, "Hf": 0.04, "Ti": 0.02}, "lowest_empty_state_shares": {"O": 0.23, "Si": 0.0, "Hf": 0.02, "Ti": 0.75}, "threshold_shift_V": 0.058, "largest_force_left_eV_per_angstrom": 0.097, "dopants": {"Ti": {"effective_coordination_number": 4.37, "oxygen_bond_angstrom": 1.864, "share_of_its_oxygens_on_Si": 0.31, "share_of_its_oxygens_on_Hf": 0.41}}, "Si_O_Si_bridges": 42, "oxygens_on_one_Si": 12, "O_O_bonds": 0}, "structure_from_the_learned_potentials": {"cell_angstrom": [10.5, 10.5, 30.0], "elements": "O O O O O Si Si O Si Si Si O Si Si O O O Si O Si Si O O Si Si Si O O O O O Si O O O O O O O O Si O O O Si O O O O O O O O Si O O O Si Si O Si Si Si O Si O Si O O O O O Hf O O O Hf O Hf O O O O O O O Hf O O O Hf Hf O O O O Hf O O O O O O Hf Hf O Hf O Hf O O Hf O O Hf Hf O O Hf O Hf O Hf O Hf O Hf O O Hf O Hf O O Hf O O O O O O O Hf Hf O O O O O Ti O O O O O O Ti O Ti O Ti O O O O O O Ti O O Ti Ti Ti Ti Ti Ti O O O Ti", "tags": "101011000000111100101101001100010011001110100001010111001011010010110110211222221212112212212221212111111112222111222112211211122212121221211211111111111111111111111111111111111111", "positions_angstrom": [[0.183, 8.379, 11.66], [6.463, 9.793, 5.24], [2.216, 6.939, 16.718], [7.145, 3.904, 5.621], [6.205, 4.194, 12.779], [9.295, 0.771, 8.984], [5.062, 9.721, 6.078], [4.737, 3.018, 6.164], [2.286, 0.317, 6.158], [1.471, 7.931, 7.427], [6.609, 5.971, 8.513], [3.157, 4.156, 7.894], [2.209, 5.27, 11.803], [8.23, 6.987, 13.225], [1.18, 8.165, 9.046], [0.91, 8.371, 14.72], [5.326, 6.929, 8.139], [5.747, 4.28, 6.356], [1.969, 6.663, 12.562], [3.699, 2.698, 7.354], [0.599, 9.1, 10.262], [6.734, 6.244, 10.092], [3.79, 0.089, 5.522], [4.728, 3.616, 12.532], [8.681, 3.822, 6.189], [6.807, 9.943, 8.507], [9.812, 9.944, 9.732], [3.244, 9.464, 12.897], [4.597, 8.189, 5.968], [6.177, 4.528, 7.906], [0.676, 4.201, 8.533], [3.954, 2.104, 10.115], [8.748, 3.639, 7.809], [8.982, 10.395, 5.301], [0.852, 4.371, 11.995], [9.502, 6.144, 12.51], [1.889, 9.407, 6.869], [8.011, 6.479, 7.792], [9.778, 2.138, 9.706], [7.648, 0.756, 8.972], [2.157, 4.18, 9.168], [4.516, 2.015, 8.573], [2.478, 1.126, 15.657], [9.978, 0.842, 7.517], [9.97, 1.032, 5.901], [5.452, 10.163, 7.617], [8.366, 7.775, 5.478], [2.467, 2.794, 9.984], [2.732, 6.909, 7.174], [1.703, 10.164, 10.739], [0.962, 0.732, 5.294], [3.86, 0.782, 11.036], [4.891, 3.043, 11.025], [2.662, 0.141, 11.942], [9.45, 2.54, 5.542], [2.49, 1.681, 7.031], [5.022, 7.751, 11.566], [7.912, 9.303, 5.819], [6.445, 7.694, 10.802], [6.592, 8.953, 9.779], [9.066, 6.73, 6.533], [9.752, 4.599, 11.932], [4.341, 6.862, 6.829], [4.889, 5.607, 5.924], [1.367, 1.392, 14.486], [9.337, 5.275, 5.851], [9.74, 3.642, 9.095], [1.911, 1.16, 12.966], [0.046, 7.358, 6.863], [2.407, 5.411, 10.186], [9.279, 4.546, 10.373], [7.828, 9.237, 7.453], [9.55, 9.452, 23.22], [6.186, 7.829, 19.258], [4.117, 4.241, 19.092], [0.163, 0.702, 22.941], [6.882, 7.701, 24.311], [5.73, 2.452, 24.75], [4.291, 2.45, 23.231], [2.922, 9.443, 24.693], [1.68, 4.88, 18.791], [0.478, 5.952, 24.756], [9.252, 2.438, 21.009], [5.731, 5.955, 24.75], [7.422, 6.42, 16.862], [9.079, 0.695, 19.029], [6.882, 4.202, 24.316], [2.921, 5.946, 24.704], [9.115, 8.067, 14.045], [0.164, 4.2, 22.944], [9.547, 2.452, 23.223], [2.552, 7.693, 20.622], [2.885, 0.7, 22.745], [5.411, 4.2, 22.934], [2.922, 2.442, 24.709], [9.293, 5.887, 21.119], [9.549, 5.952, 23.219], [4.002, 2.487, 21.055], [0.478, 2.449, 24.76], [6.707, 2.555, 20.67], [6.803, 4.391, 18.706], [4.006, 9.434, 20.888], [1.097, 7.738, 19.125], [5.189, 2.472, 19.28], [0.02, 6.053, 19.478], [6.744, 9.512, 20.959], [10.41, 9.404, 19.324], [5.412, 7.698, 22.925], [4.293, 5.948, 23.23], [2.888, 7.688, 22.745], [8.169, 2.456, 24.688], [7.766, 7.756, 20.683], [1.094, 0.593, 18.949], [1.472, 5.97, 21.014], [1.63, 7.697, 24.33], [1.629, 4.197, 24.336], [8.138, 4.202, 22.731], [1.453, 9.49, 20.816], [5.358, 5.964, 19.363], [8.138, 0.706, 22.731], [6.879, 0.702, 24.314], [4.116, 5.884, 21.141], [2.479, 0.772, 20.569], [8.169, 9.452, 24.681], [2.694, 4.312, 20.616], [6.792, 5.906, 20.831], [7.795, 0.728, 20.605], [2.886, 4.19, 22.752], [0.479, 9.45, 24.757], [4.295, 9.448, 23.222], [9.27, 9.504, 21.044], [1.631, 0.698, 24.332], [5.195, 0.071, 15.658], [0.166, 7.702, 22.936], [7.943, 4.199, 20.631], [5.731, 9.452, 24.744], [8.17, 5.956, 24.683], [0.379, 5.815, 14.936], [8.14, 7.7, 22.728], [6.207, 0.621, 19.131], [3.647, 1.14, 18.98], [5.409, 0.702, 22.929], [10.415, 2.271, 19.134], [3.826, 0.486, 16.981], [7.42, 6.01, 14.191], [0.064, 0.465, 14.75], [0.278, 3.003, 17.283], [9.099, 7.66, 19.228], [8.01, 10.08, 15.505], [7.426, 3.856, 14.059], [8.668, 4.047, 15.886], [6.092, 9.895, 13.191], [4.887, 6.03, 17.219], [10.209, 8.842, 16.948], [1.448, 2.609, 20.495], [8.905, 3.706, 12.957], [0.481, 7.44, 13.205], [3.534, 4.699, 12.484], [9.705, 9.498, 15.308], [7.52, 7.746, 12.013], [0.12, 4.042, 15.823], [10.048, 5.852, 17.349], [4.829, 2.313, 17.092], [9.308, 4.243, 19.1], [4.303, 2.714, 13.846], [2.97, 4.315, 16.2], [3.534, 6.909, 19.042], [5.948, 6.29, 15.721], [5.788, 4.443, 15.373], [0.814, 2.93, 14.605], [8.289, 4.985, 17.43], [5.307, 9.482, 19.483], [0.552, 7.144, 16.223], [6.621, 0.363, 14.66], [3.008, 5.613, 17.628], [4.826, 8.612, 13.169], [4.274, 9.34, 18.006], [7.056, 2.135, 14.449], [5.126, 7.525, 14.646], [4.337, 3.33, 15.602]]}, "structure_after_r2SCAN": {"cell_angstrom": [10.5, 10.5, 30.0], "elements": "O O O O O Si Si O Si Si Si O Si Si O O O Si O Si Si O O Si Si Si O O O O O Si O O O O O O O O Si O O O Si O O O O O O O O Si O O O Si Si O Si Si Si O Si O Si O O O O O Hf O O O Hf O Hf O O O O O O O Hf O O O Hf Hf O O O O Hf O O O O O O Hf Hf O Hf O Hf O O Hf O O Hf Hf O O Hf O Hf O Hf O Hf O Hf O O Hf O Hf O O Hf O O O O O O O Hf Hf O O O O O Ti O O O O O O Ti O Ti O Ti O O O O O O Ti O O Ti Ti Ti Ti Ti Ti O O O Ti", "tags": "101011000000111100101101001100010011001110100001010111001011010010110110211222221212112212212221212111111112222111222112211211122212121221211211111111111111111111111111111111111111", "positions_angstrom": [[0.252, 8.492, 11.598], [6.463, 9.793, 5.24], [2.413, 7.241, 16.43], [7.145, 3.904, 5.621], [6.364, 4.39, 12.596], [9.277, 0.799, 8.974], [5.062, 9.721, 6.078], [4.737, 3.018, 6.164], [2.286, 0.317, 6.158], [1.471, 7.931, 7.427], [6.609, 5.971, 8.513], [3.157, 4.156, 7.894], [2.35, 5.452, 11.668], [8.389, 7.17, 13.077], [1.19, 8.19, 9.032], [1.04, 8.677, 14.521], [5.326, 6.929, 8.139], [5.747, 4.28, 6.356], [2.163, 6.854, 12.419], [3.699, 2.698, 7.354], [0.632, 9.186, 10.195], [6.749, 6.254, 10.09], [3.79, 0.089, 5.522], [4.891, 3.791, 12.367], [8.681, 3.822, 6.189], [6.807, 9.943, 8.507], [9.803, 9.973, 9.706], [3.237, 9.567, 12.799], [4.597, 8.189, 5.968], [6.177, 4.528, 7.906], [0.676, 4.201, 8.533], [4.007, 2.179, 10.102], [8.748, 3.639, 7.809], [8.982, 10.395, 5.301], [0.981, 4.571, 11.884], [9.618, 6.306, 12.36], [1.889, 9.407, 6.869], [8.011, 6.479, 7.792], [9.765, 2.159, 9.71], [7.636, 0.77, 8.959], [2.166, 4.226, 9.154], [4.516, 2.015, 8.573], [2.581, 1.373, 15.47], [9.978, 0.842, 7.517], [9.97, 1.032, 5.901], [5.452, 10.163, 7.617], [8.366, 7.775, 5.478], [2.526, 2.893, 10.038], [2.732, 6.909, 7.174], [1.74, 10.278, 10.611], [0.962, 0.732, 5.294], [3.936, 0.848, 10.994], [5.031, 3.112, 10.915], [2.687, 0.241, 11.83], [9.45, 2.54, 5.542], [2.49, 1.681, 7.031], [5.059, 7.783, 11.539], [7.912, 9.303, 5.819], [6.473, 7.716, 10.767], [6.574, 8.963, 9.751], [9.066, 6.73, 6.533], [9.878, 4.759, 11.837], [4.341, 6.862, 6.829], [4.889, 5.607, 5.924], [1.472, 1.646, 14.309], [9.337, 5.275, 5.851], [9.742, 3.654, 9.083], [1.98, 1.33, 12.801], [0.046, 7.358, 6.863], [2.473, 5.539, 10.046], [9.316, 4.619, 10.322], [7.828, 9.237, 7.453], [9.758, 9.814, 22.925], [6.385, 8.171, 18.985], [4.325, 4.563, 18.814], [0.371, 1.064, 22.646], [7.09, 8.063, 24.016], [5.939, 2.814, 24.456], [4.499, 2.812, 22.936], [3.13, 9.805, 24.398], [1.879, 5.203, 18.519], [0.686, 6.314, 24.461], [9.466, 2.784, 20.721], [5.939, 6.317, 24.456], [7.621, 6.734, 16.644], [9.292, 1.055, 18.732], [7.091, 4.564, 24.021], [3.129, 6.308, 24.409], [9.251, 8.231, 13.928], [0.372, 4.562, 22.649], [9.756, 2.814, 22.928], [2.77, 8.046, 20.322], [3.093, 1.062, 22.45], [5.619, 4.562, 22.64], [3.13, 2.804, 24.414], [9.495, 6.242, 20.831], [9.757, 6.314, 22.924], [4.209, 2.844, 20.778], [0.687, 2.811, 24.465], [6.919, 2.889, 20.394], [7.011, 4.697, 18.436], [4.22, 9.768, 20.627], [1.309, 8.087, 18.822], [5.394, 2.8, 19.018], [0.232, 6.404, 19.212], [6.957, 9.859, 20.692], [10.621, 9.755, 19.034], [5.62, 8.06, 22.63], [4.502, 6.31, 22.935], [3.096, 8.05, 22.45], [8.378, 2.817, 24.393], [7.97, 8.097, 20.397], [1.315, 0.944, 18.66], [1.682, 6.331, 20.723], [1.839, 8.059, 24.035], [1.837, 4.559, 24.041], [8.347, 4.564, 22.436], [1.662, 9.836, 20.522], [5.567, 6.303, 19.078], [8.346, 1.068, 22.436], [7.087, 1.064, 24.019], [4.329, 6.242, 20.846], [2.674, 1.125, 20.306], [8.378, 9.814, 24.386], [2.908, 4.663, 20.337], [7.002, 6.243, 20.537], [8.01, 1.069, 20.314], [3.094, 4.551, 22.457], [0.688, 9.811, 24.463], [4.504, 9.81, 22.927], [9.477, 9.866, 20.746], [1.839, 1.06, 24.037], [5.296, 0.293, 15.431], [0.375, 8.064, 22.641], [8.149, 4.537, 20.356], [5.939, 9.814, 24.449], [8.379, 6.318, 24.388], [0.561, 6.138, 14.697], [8.349, 8.062, 22.434], [6.428, 0.95, 18.848], [3.87, 1.45, 18.752], [5.617, 1.064, 22.634], [10.631, 2.617, 18.865], [3.959, 0.764, 16.77], [7.563, 6.19, 14.028], [0.13, 0.78, 14.604], [0.481, 3.339, 17.011], [9.309, 8.001, 18.953], [8.088, 10.255, 15.227], [7.56, 4.043, 13.916], [8.843, 4.326, 15.667], [6.135, 10.1, 12.937], [5.09, 6.295, 16.973], [10.377, 9.171, 16.727], [1.658, 2.964, 20.214], [9.086, 3.858, 12.896], [0.663, 7.575, 13.113], [3.694, 4.867, 12.3], [9.814, 9.756, 15.079], [7.605, 7.9, 11.905], [0.301, 4.34, 15.553], [10.242, 6.174, 17.086], [5.0, 2.567, 16.851], [9.527, 4.586, 18.836], [4.458, 2.903, 13.68], [3.148, 4.606, 15.955], [3.725, 7.215, 18.747], [6.159, 6.547, 15.493], [5.988, 4.669, 15.205], [1.012, 3.217, 14.365], [8.48, 5.288, 17.192], [5.522, 9.826, 19.227], [0.733, 7.478, 16.034], [6.699, 0.554, 14.4], [3.207, 5.915, 17.361], [4.879, 8.811, 13.03], [4.424, 9.639, 17.796], [7.165, 2.328, 14.28], [5.272, 7.776, 14.506], [4.516, 3.597, 15.392]]}, "run_times": ["melt and quench of 2 cells with the learned potential PET-MAD, 64 runs (180 atoms): 2,387 to 5,662 s each on 4 vCPUs (AMD EPYC, Intel Xeon).", "r²SCAN relaxation, 128 runs (180 atoms): 97 to 650 s each on 16 vCPUs (AMD EPYC, Intel Xeon).", "HSE06 single point, 4 runs (180 atoms): 464 to 600 s each on 16 vCPUs (AMD EPYC)."]}